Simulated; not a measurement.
{"material": "amorphous Hf₈₀Si₂₀ oxynitride with 48% N", "nominal_atomic_percent": {"Hf": 30.62, "N": 29.63, "O": 32.1, "Si": 7.65}, "how_its_cells_were_made": "The learned potential PET-MAD-S 1.6 cooled 6 melts of about 102 atoms (starting temperature 4300 to 4500 K) at 94 to 99 K/ps, with its pressure corrected to DFT's, to 45% of their starting temperature, and then to 300 K in a few ps. VASP, in r²SCAN+rVV10 without spin, then relaxed each glass's atoms and volume at 0 K. Springs kept the hot anions from pairing. So fast a quench leaves more disorder than a real glass has, and the composition may really crystallise or unmix.", "cell": "Number 5 of 6. One cell's values scatter about the glass's.", "atoms_in_the_cell": {"Hf": 31, "N": 30, "O": 33, "Si": 8}, "structure": {"method": "A learned potential's quench, last relaxed in r²SCAN+rVV10 by our DFT code.", "cubic_cell_side_angstrom": 10.862, "positions_angstrom": {"Hf": [[8.1, 10.19, 6.84], [8.78, 5.86, 8.54], [10.64, 10.59, 8.82], [2.67, 1.2, 10.21], [3.05, 2.71, 4.77], [0.06, 3.34, 9.69], [2.13, 0.4, 3.06], [1.27, 4.85, 6.24], [8.79, 2.5, 6.81], [5.11, 2.35, 7.39], [4.41, 5.58, 4.15], [8.62, 5.35, 4.79], [10.86, 3.85, 2.98], [6.3, 2.97, 4.37], [7.7, 1.44, 9.53], [2.66, 10.28, 7.0], [8.89, 0.91, 3.98], [5.82, 6.06, 10.67], [5.17, 9.87, 9.21], [2.18, 6.98, 2.3], [7.49, 6.32, 2.26], [2.56, 3.79, 1.42], [10.6, 1.16, 0.87], [10.25, 6.22, 0.88], [5.93, 10.67, 4.56], [5.93, 5.39, 7.23], [7.94, 3.12, 1.41], [5.27, 1.02, 1.59], [7.95, 8.64, 10.11], [1.75, 9.09, 0.02], [4.95, 8.77, 1.23]], "N": [[9.11, 2.57, 10.67], [8.29, 9.9, 4.64], [7.8, 7.08, 4.17], [9.15, 0.84, 8.04], [10.17, 1.55, 5.42], [6.82, 5.57, 9.03], [7.1, 10.35, 9.01], [0.55, 1.34, 9.76], [9.11, 4.92, 2.35], [6.95, 2.56, 8.04], [1.8, 2.59, 3.11], [6.23, 9.52, 6.3], [2.16, 0.69, 5.21], [1.54, 2.92, 6.5], [0.37, 8.06, 1.31], [10.64, 5.6, 9.8], [1.67, 0.18, 0.98], [1.64, 8.65, 6.13], [10.8, 6.61, 7.18], [3.13, 8.02, 0.86], [9.68, 10.0, 10.86], [8.33, 6.9, 0.33], [5.1, 6.8, 6.07], [5.87, 8.23, 10.3], [2.86, 4.75, 5.11], [6.95, 1.55, 3.02], [2.27, 3.42, 9.97], [0.98, 5.32, 1.96], [3.2, 7.21, 4.02], [4.51, 10.59, 0.14]], "O": [[2.2, 10.21, 9.16], [3.96, 9.39, 5.3], [4.95, 1.52, 5.48], [3.95, 5.55, 10.22], [4.04, 0.63, 3.24], [4.29, 4.09, 8.14], [4.54, 3.42, 3.5], [3.77, 2.2, 0.9], [9.77, 3.84, 7.98], [0.93, 0.39, 7.31], [10.63, 4.81, 4.82], [10.28, 10.64, 2.54], [1.88, 9.28, 3.42], [9.58, 2.21, 2.48], [6.6, 1.91, 0.33], [8.47, 7.85, 8.44], [3.54, 5.39, 2.19], [6.65, 4.91, 3.77], [4.05, 0.87, 8.32], [10.01, 9.31, 7.06], [10.21, 7.92, 4.81], [8.88, 8.5, 2.42], [4.11, 8.84, 7.75], [0.99, 8.0, 9.3], [5.67, 6.98, 1.82], [8.26, 3.33, 4.96], [5.48, 3.9, 6.0], [2.08, 5.57, 8.27], [6.69, 4.66, 1.03], [7.46, 1.05, 5.72], [5.86, 9.91, 2.63], [0.54, 3.09, 0.93], [7.93, 5.45, 6.68]], "Si": [[0.73, 6.54, 8.7], [0.02, 8.12, 6.32], [0.86, 1.44, 6.03], [2.57, 8.56, 4.71], [10.06, 9.28, 1.56], [3.15, 4.61, 9.19], [4.98, 8.43, 6.37], [8.78, 8.41, 4.09]]}}, "density": {"method": "The volume that VASP's r²SCAN+rVV10 gave after the learned potential's quench.", "known_error": "It was 4% from the measured density (root mean square) in 45 oxide glasses and dense films.", "g_per_cm3": 8.69}, "thermal_conductivity": {"method": "Calculated by the harmonic theory of Allen and Feldman, in r²SCAN+rVV10 without spin, by our plane-wave PAW DFT code. That relaxed the cell's atoms again at its volume, to 0.003 eV/Å, and found its force constants by perturbation theory, at 500 eV and Γ. They were interpolated to 4×4×4 wavevectors, with the long-ranged forces of the Born charges. A mode's diffusivity sums its couplings to the others by the heat flux, and we gave that sum's delta function a Gaussian's standard deviation of 1.2 meV, which is four spacings of the lower half of the modes. The modes have Bose–Einstein statistics, and the structure is frozen at every temperature. Anharmonicity, the long free paths of sound waves, any electrons' heat and a film's interfaces are left out.", "known_error": "It usually reads low, and it failed its check on films. For about 55 bulk oxide glasses at room temperature, it gave a median 0.8 of the measured value, and 0.65 to 1.1 for eight in ten. About a quarter of those were measured as diffusivities, which we multiplied by our own heat capacities. For 19 oxide and nitride films the median was 0.8 too, but that range was 0.5 to 1.6, and it predicted the changes between one laboratory's films no better than assuming none. In–Zn and In–Ga–Zn oxides read 0.45 to 0.75, and no oxide of Hf or Zr could be checked. Other temperatures are nearly unchecked, and the cold values can be much lower still, as Si₃N₄'s was at 100 K.", "at_300_k_w_per_m_k": 0.754, "along_x_y_and_z_at_300_k_w_per_m_k": [0.767, 0.72, 0.776], "by_temperature_w_per_m_k": {"100 K": 0.374, "150 K": 0.509, "200 K": 0.615, "250 K": 0.695, "300 K": 0.754, "400 K": 0.831, "500 K": 0.875, "600 K": 0.903}}, "dielectric_response": {"method": "Perturbation theory in r²SCAN+rVV10 by our DFT code, on a shifted 2×2×2 mesh, with the ions' part from the harmonic modes at Γ. One soft mode can dominate that part in a cell.", "known_error": "These weren't themselves checked against measurements. In 356 oxide cells both constants were a median 2% above those of a method in VASP, whose static constant erred by about 25% against measured oxides. That one was 1.6 to 1.8 times too high for five of nine films with much La or Zr, and only 0.4 to 0.6 of the four highest measured constants, those of Nb₂O₅, SrTa₂O₆, LaLuO₃ and a bismuth borate.", "electronic_dielectric_constant": 5.31, "static_dielectric_constant": 20.5, "mean_born_charges_e": {"Hf": 4.75, "N": -3.05, "O": -2.56, "Si": 3.58}}, "run_times": ["r²SCAN+rVV10 relaxation, perturbation theory with a field and Allen–Feldman sums in our DFT code (102 atoms): 823 s on 16 vCPUs (AMD EPYC)."]}